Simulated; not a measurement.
{"subject": "Segregation of H to the coincidence interface of Ru(0001) with N-terminated WC-type TaN(0001)", "series": ["Guests at the coincidence interface of Ru(0001) with N-terminated WC-type TaN(0001), in which the guest changes", "H at the interfaces of Ru (hcp), in which the other material or the faces that meet changes"], "method": "Plane-wave PAW r²SCAN, at a cutoff of 510 eV, with no spin–orbit coupling, zero-point energy or entropy. The periodic cell has 187 sites and one guest for every 1.01 nm² of the interface, 10.8 Å from its images. Its size is fixed, and its second interface, whose atoms are held, is 12.3 Å away across the Ru. The learned potential PET-MAD proposed forms at the interface from 72 starts. r²SCAN relaxed 10 of those forms, mostly the likeliest to be lowest. The perfect crystal, in a cell of 96 sites, was searched likewise. The starts had the guest both on sites and in holes, and an atom that it replaces goes to the perfect crystal. A guest beside a vacancy wasn't tried, and a large one may lie lower there. Nor was it tried on the sites of the TaN or inside that, where it may lie lower. Relaxations ran to 0.015 eV/Å, looser than the program's default, on 4 k-points with a Gaussian smearing of 0.25 eV. Each energy is a single point on 25 k-points, at a smearing of 0.15 eV, with a search for lower electronic states, extrapolated to no smearing. In those the program solves a few k-points and interpolates to the rest, which isn't its default, and the search's trials take a coarser mesh. The other cells' meshes are about as dense. The other methods are such single points on r²SCAN's lowest structures, scaled to their own volume of Ru: PBEsol (480 eV, lengths × 0.9954) and RPBE (480 eV, lengths × 1.0116). Neighbours are an element's atoms up to 1.25 times as far as its nearest. A segregation energy is a form's energy less that of the guest's lowest form in the perfect crystal, so a negative one means that the interface binds it. Whether the guest would dissolve or precipitate isn't tested.", "known_errors": "In our tests on 6 cases at interfaces, twice the area moved the lowest segregation energy by 0.04 eV on average (8% of the mean size, and at most 0.11 eV), and the change in the work of separation by 0.07 eV on average (8% of the mean size, and at most 0.18 eV). Harder searches on other potentials found a form over 0.05 eV lower, in the bulk or at the interface, in none of 20 random cases, and on the faces in 4 of 20. None of those tests had a compound wire or SiO2. ", "lab_check": "Too few measurements could be compared to pass or fail our segregation energies at interfaces. Against the only one, a loosely measured enthalpy at Al's interface with Al₂O₃, r²SCAN bound the guest too weakly, by 57% of the measured size.", "clean_interface": {"method": "r²SCAN", "surface_cells_of_wire_and_partner": [16, 13], "angle_between_their_shortest_lattice_vectors_deg": 13.9, "wire_strain_percent": 0, "partner_principal_strains_percent": [2.2, 2.2], "wire_thickness_A": 12.3, "partner_thickness_A": 10.0, "wire_atoms_in_a_full_layer": 16, "wire_atoms_added_at_the_interface": 0, "wires_outer_layers": [{"atoms": 16, "spacing_from_the_partners_first_layer_A": 1.81}], "pairs_across_the_interface": {"Ru-N": {"shortest_A": 1.97, "within_2.6_A": {"pairs_per_nm2": 18.7, "mean_A": 2.11}}, "Ru-Ta": {"shortest_A": 2.98, "within_3.79_A": {"pairs_per_nm2": 35.5, "mean_A": 3.43}}}, "work_of_separation_J_m2": 3.05, "work_of_parting_one_layer_within_the_wire_J_m2": 5.81, "found_by": "learned potentials' searches over translations and the number of the wire's atoms, with the lowest forms relaxed in r²SCAN. The orientation and termination were chosen, and the interface was kept sharp."}, "in_the_perfect_crystal": [{"form": "interstitial", "r²SCAN": {"nearest_site_of_the_clean_cell_A": 1.89, "guest_to_neighbours_A": {"Ru": [1.93, 1.93, 1.93, 1.93, 1.93, 1.93]}, "guest_Voronoi_volume_A3": 7.2, "largest_move_of_the_host_A": 0.04, "guest_Bader_charge_e": -0.23}}, {"form": "interstitial", "r²SCAN": {"nearest_site_of_the_clean_cell_A": 1.63, "guest_to_neighbours_A": {"Ru": [1.73, 1.73, 1.74, 1.74]}, "guest_Voronoi_volume_A3": 8.0, "largest_move_of_the_host_A": 0.1, "guest_Bader_charge_e": -0.28, "above_the_lowest_eV": 0.48}}], "at_the_interface": [{"form": "interstitial, 1.7 Å from the plane", "such_places_per_nm2": 0.99, "r²SCAN": {"nearest_site_of_the_clean_cell_A": 1.79, "guest_to_neighbours_A": {"Ru": [1.86, 1.86, 1.86, 2.04, 2.04, 2.04]}, "guest_Voronoi_volume_A3": 7.4, "largest_move_of_the_host_A": 0.07, "guest_Bader_charge_e": -0.19, "segregation_energy_eV": 0.03}}, {"form": "in place of Ru, 2.0 Å from the plane", "such_places_per_nm2": 2.96, "r²SCAN": {"site_without_the_guest": {"neighbours": "1 N at a mean 2.17 Å and 9 Ru at a mean 2.65 Å", "Voronoi_volume_A3": 12.7}, "guest_off_that_site_A": 1.05, "guest_to_neighbours_A": {"Ru": [1.82, 1.84, 1.86]}, "guest_Voronoi_volume_A3": 11.8, "largest_move_of_the_host_A": 0.18, "guest_Bader_charge_e": -0.19, "segregation_energy_eV": 0.07}}, {"form": "interstitial, 1.8 Å from the plane", "such_places_per_nm2": 2.96, "r²SCAN": {"nearest_site_of_the_clean_cell_A": 1.8, "guest_to_neighbours_A": {"Ru": [1.85, 1.9, 1.91, 1.91, 2.03, 2.04]}, "guest_Voronoi_volume_A3": 7.3, "largest_move_of_the_host_A": 0.08, "guest_Bader_charge_e": -0.21, "segregation_energy_eV": 0.1}}, {"form": "interstitial, 1.8 Å from the plane", "such_places_per_nm2": 2.96, "r²SCAN": {"nearest_site_of_the_clean_cell_A": 1.73, "guest_to_neighbours_A": {"Ru": [1.83, 1.87, 1.93, 1.95, 2.0, 2.01]}, "guest_Voronoi_volume_A3": 7.2, "largest_move_of_the_host_A": 0.1, "guest_Bader_charge_e": -0.2, "segregation_energy_eV": 0.12}}, {"form": "interstitial, 1.9 Å from the plane", "such_places_per_nm2": 2.96, "r²SCAN": {"nearest_site_of_the_clean_cell_A": 1.82, "guest_to_neighbours_A": {"Ru": [1.89, 1.89, 1.9, 1.92, 1.92, 1.96]}, "guest_Voronoi_volume_A3": 7.0, "largest_move_of_the_host_A": 0.07, "guest_Bader_charge_e": -0.2, "segregation_energy_eV": 0.16}}, {"form": "interstitial, 1.9 Å from the plane", "such_places_per_nm2": 2.96, "r²SCAN": {"nearest_site_of_the_clean_cell_A": 1.8, "guest_to_neighbours_A": {"Ru": [1.86, 1.89, 1.91, 1.91, 1.95, 1.97]}, "guest_Voronoi_volume_A3": 7.1, "largest_move_of_the_host_A": 0.08, "guest_Bader_charge_e": -0.2, "segregation_energy_eV": 0.2}}], "lowest_form": {"segregation_energy_eV": {"r²SCAN": 0.03, "PBEsol": 0.02, "RPBE": 0.03}, "agreement": "In r²SCAN, PBEsol and RPBE the value is within 0.05 eV of zero."}, "cohesion": {"method": "The cell is parted between its two materials by 13 Å of vacuum, with a dipole correction, and relaxed. The change in the work of separation is the guest's energy on the faces less that in its lowest form at the interface (Rice and Wang's measure), so a positive one strengthens it and a negative one embrittles it. This is ideal brittle parting, with no plasticity, and it matters only as far as the guest gathers there. r²SCAN relaxed 4 of the potential's forms on the faces. The two materials stay joined at the cell's second interface.", "lab_check": "This sort missed its lab check, of the sign of a guest's effect on adhesion. With the guest in the lowest form that counted on either face, r²SCAN (in some cases r²SCAN+rVV10) had the right sign in 12 of 13 cases where it lowers a measured adhesion, and in 6 of 11 where it raises one (3 of 11 before we found values on oxides' faces unsound, and stopped counting them). With the guest kept on the wire's face those were 9 of 13 and 9 of 11. Most of the measurements are loose, and a bare face can be far more reactive than a real one.", "doubts": ["Some of these results are doubtful; see the notes after them."], "with_the_guest_on_the_face_of_the_wire": {"form": "added, 1.1 Å beyond the outermost plane of the face of Ru", "r²SCAN": {"guest_to_neighbours_A": {"Ru": [1.9, 1.9, 1.9]}, "largest_move_of_the_host_A": 0.02, "guest_Bader_charge_e": -0.29, "change_in_work_function_eV": 0.01, "segregation_energy_eV": -0.96}, "change_in_work_of_separation_eV_per_guest": {"r²SCAN": -0.99, "PBEsol": -0.92, "RPBE": -0.91}, "at_this_coverage": {"r²SCAN": {"J_m2": -0.16, "percent_of_the_clean_work": -5.1}}, "agreement": "The methods agree on the sign. In r²SCAN, PBEsol and RPBE it lowers the work of this parting, which isn't the easiest. They span 0.08 eV, or 8% of the largest."}, "with_the_guest_on_the_face_of_the_other_material": {"form": "added, 1.1 Å beyond the outermost plane of the face of TaN", "r²SCAN": {"guest_to_neighbours_A": {"N": [1.02]}, "largest_move_of_the_host_A": 0.1, "guest_Bader_charge_e": 0.43, "change_in_work_function_eV": -0.28, "segregation_energy_eV": -1.54}, "change_in_work_of_separation_eV_per_guest": {"r²SCAN": -1.58, "PBEsol": -1.36, "RPBE": -1.45}, "at_this_coverage": {"r²SCAN": {"J_m2": -0.25, "percent_of_the_clean_work": -8.2}}, "agreement": "The methods agree on the sign. In r²SCAN, PBEsol and RPBE it lowers the work of separation of the interface. They span 0.22 eV, or 14% of the largest."}, "notes_on_the_results": {"doubts": ["So its faces are metastable, and the value of a guest that disturbs them is unsure by up to about 0.5 eV."]}}, "structure": {"about": "The lowest form at the interface, relaxed in r²SCAN, in Å, from the guest outwards. The interface is normal to z.", "cell": [[10.817, 0.0, 0.0], [-5.409, 9.368, 0.0], [-5.409, 3.123, 22.328]], "atoms": "H 0.00 0.00 0.00; Ru -1.45 -0.78 0.86; Ru 1.40 -0.86 0.86; Ru 0.05 1.65 0.86; Ru -1.36 0.79 -1.29; Ru 0.00 -1.58 -1.29; Ru 1.37 0.79 -1.29; N -1.68 0.49 2.52; N 0.42 -1.70 2.52; N 1.26 1.21 2.52; Ru 0.03 -3.19 0.87; Ru -2.78 1.57 0.87; Ru 2.75 1.62 0.87; Ru -2.70 -1.56 -1.32; Ru 0.00 3.12 -1.32; Ru 2.70 -1.56 -1.32; Ru -1.35 -0.78 -3.43; Ru 1.35 -0.78 -3.43; Ru 0.00 1.56 -3.43; Ru -2.71 -3.04 0.74; Ta -1.24 -1.19 3.77; Ru -1.27 3.87 0.74; Ta 1.66 -0.48 3.77; Ta -0.41 1.67 3.77; Ru 4.00 -0.83 0.74; Ru -4.14 -0.74 0.75; Ru 2.72 -3.21 0.75; Ru 1.43 3.96 0.75; Ru -1.34 -3.89 -1.28; Ru -2.69 3.11 -1.28; Ru 4.04 0.78 -1.28; Ru -4.04 0.79 -1.29; Ru 1.35 -3.89 -1.29; Ru 2.71 3.11 -1.29; N -2.50 -2.44 2.64; N -0.87 3.39 2.64; N 3.37 -0.94 2.64; Ru 0.00 -3.11 -3.42; Ru -2.70 1.56 -3.42; Ru 2.70 1.56 -3.42; Ta -3.32 0.97 3.78; Ta 0.82 -3.36 3.78; Ta 2.50 2.39 3.78; N -3.71 2.65 2.54; N -4.54 -0.28 2.65; N 2.52 -3.79 2.65; N 2.03 4.08 2.65; Ru -2.71 -3.11 -3.44; Ru 4.05 -0.79 -3.44; Ru -1.34 3.91 -3.44; Ru -4.06 -0.78 -3.44; Ru 2.71 -3.12 -3.44; Ru 1.35 3.91 -3.44; N -1.66 0.49 5.24; N 0.41 -1.68 5.24; N 1.25 1.20 5.24; Ru -4.02 3.84 0.74; Ru -5.48 1.57 0.75; Ru -0.01 -1.56 -5.57; Ru -1.35 0.79 -5.57; Ru 1.36 0.77 -5.57; Ru 5.41 -1.56 -1.34; Ru 4.06 -3.90 -1.34; Ta -4.14 -1.93 3.79; Ta 3.74 -2.62 3.79; Ta 0.40 4.55 3.79; Ta -2.07 -4.11 3.79; Ta 4.59 0.26 3.79; Ta -2.52 3.85 3.79; Ru 5.41 -3.12 0.71; N -2.49 -2.40 5.26; N 3.33 -0.95 5.26; N -0.84 3.36 5.26; Ru -5.41 3.12 -1.28; Ru -2.70 -1.55 -5.59; Ru 2.70 -1.57 -5.59; Ru 0.01 3.12 -5.59; Ru -4.05 3.90 -3.41; Ru -5.41 1.56 -3.41; N 5.41 -3.12 2.69; Ta -1.25 -1.20 6.66; Ta 1.66 -0.48 6.66; Ta -0.42 1.68 6.66; Ru -1.35 -3.90 -5.57; Ru -2.70 3.12 -5.57; Ru 4.06 0.78 -5.57; Ru -4.06 0.79 -5.57; Ru 1.35 -3.91 -5.57; Ru 2.71 3.12 -5.57; N -4.56 -0.23 5.27; N 2.48 -3.83 5.27; N 2.08 4.07 5.27; N -3.75 2.65 5.25; Ru 5.41 -3.12 -3.46; Ta -5.41 3.12 3.75; N -6.67 1.89 2.54; Ta 0.83 -3.36 6.67; Ta -3.33 0.97 6.66; Ta 2.50 2.40 6.67; Ru -6.72 3.97 0.75; Ru -1.35 -0.76 -7.72; Ru 0.02 1.56 -7.72; Ru 1.34 -0.79 -7.72; Ru 6.76 -3.90 -1.34; Ru 5.41 -1.56 -5.61; Ru 4.06 -3.91 -5.61; N -5.85 4.83 2.54; Ta -4.15 -1.92 6.66; Ta 3.74 -2.64 6.66; Ta 0.42 4.56 6.66; Ta -2.50 3.85 6.67; N 5.41 -3.12 5.28; N -1.66 0.49 8.08; N 0.41 -1.68 8.08; N 1.25 1.19 8.08; Ru 0.00 -3.11 -7.69; Ru -2.69 1.56 -7.69; Ru 2.70 1.55 -7.69; Ru -5.41 3.12 -5.55; Ru -6.76 3.91 -3.41; N -6.65 1.92 5.25; Ru 4.04 -0.79 -7.72; Ru 2.71 -3.12 -7.72; N -2.49 -2.40 8.06; N 3.33 -0.95 8.06; N -0.83 3.36 8.06; Ta -6.23 0.25 6.67; Ta -5.41 3.12 6.67; N -5.83 4.80 5.25; N -4.56 -0.23 8.06; N -3.75 2.65 8.09; Ru 5.40 1.56 -7.67; Ru 1.36 -5.47 -7.67; Ru 6.77 -3.90 -5.61; Ta -1.25 -1.19 9.55; Ta 1.66 -0.48 9.55; Ta -0.41 1.68 9.55; Ru -0.10 -1.59 -9.79; Ru -1.33 0.89 -9.79; Ru 1.43 0.71 -9.79; Ru 5.41 -3.12 -7.74; Ta -3.32 0.98 9.55; N 5.41 -3.12 8.05; N -2.93 5.53 8.06; Ru 6.76 -0.78 -7.72; Ru 4.08 -5.47 -7.72; Ru -2.75 -1.52 -9.86; Ru 2.69 -1.62 -9.86; Ru 0.06 3.14 -9.86; Ru 1.27 -3.88 -9.74; Ru -4.00 0.84 -9.74; Ru 2.73 3.05 -9.74; Ta -4.14 -1.93 9.53; Ta 3.74 -2.62 9.53; Ta 0.40 4.55 9.53; Ru -1.43 -3.93 -9.75; Ru -2.69 3.20 -9.75; Ru 4.12 0.73 -9.75; Ta -2.52 3.86 9.56; N -6.64 1.92 8.09; N 0.40 -1.69 10.79; N -1.66 0.50 10.79; N 1.26 1.19 10.79; N -5.83 4.80 8.09; N -2.51 -2.42 10.69; N 3.35 -0.97 10.69; N -0.84 3.39 10.69; Ru 4.05 -3.88 -9.80; Ru 5.44 -1.56 -9.80; Ta -7.49 5.28 6.67; Ta -6.22 0.25 9.56; Ta -5.41 3.12 9.59; Ru -5.41 3.12 -9.71; N -4.53 -0.28 10.68; Ru 8.11 -3.10 -7.72; Ru 6.77 -5.46 -7.72; N -3.69 2.64 10.80; Ta -4.60 6.01 9.55; N 5.41 -3.12 10.64; N -2.90 5.58 10.68; Ru 6.75 -3.92 -9.80; N -8.73 4.07 8.06; N -6.69 1.87 10.80; Ta -8.31 2.38 9.55; N -5.85 4.85 10.80; Ta -7.49 5.26 9.56; Ru 9.47 -5.46 -7.67; N -8.79 4.07 10.68"}, "run_times": ["relaxations with the learned potential PET-MAD, which propose the guest's sites, 4 runs (96 to 187 atoms): 67 to 305 s each on 16 vCPUs (AMD EPYC, Intel Xeon).", "r²SCAN relaxation, 4 runs (96 to 97 atoms): 80 to 217 s each on 8 vCPUs (AMD EPYC).", "r²SCAN single point, with a search for lower electronic states, in the DFT code, 3 runs (96 to 97 atoms): 664 to 956 s each on 8 vCPUs (AMD EPYC).", "PBEsol stresses of the perfect crystal, for its lattice, in the DFT code (2 atoms): 13 s on 16 vCPUs (AMD EPYC).", "PBEsol single point, with a search for lower electronic states, in the DFT code, 2 runs (96 to 97 atoms): 562 to 578 s each on 8 vCPUs (AMD EPYC).", "RPBE stresses of the perfect crystal, for its lattice, in the DFT code (2 atoms): 13 s on 16 vCPUs (AMD EPYC).", "RPBE single point, with a search for lower electronic states, in the DFT code, 2 runs (96 to 97 atoms): 537 to 588 s each on 8 vCPUs (AMD EPYC, Intel Xeon).", "r²SCAN relaxation, 17 runs (187 to 188 atoms): 309 to 1,927 s each on 16 vCPUs (AMD EPYC, AMD EPYC 9755, Intel Xeon).", "r²SCAN single point, with a search for lower electronic states, in the DFT code, in which at least one calculation stopped for want of memory, 2 runs (187 atoms): 126 to 2,341 s each on 16 vCPUs (AMD EPYC, Intel Xeon).", "r²SCAN single point, with a search for lower electronic states, in the DFT code, 2 runs (187 atoms): 135 to 385 s each on one H200.", "r²SCAN single point, with a search for lower electronic states, in the DFT code, 4 runs (188 atoms): 1,684 to 2,926 s each on 32 vCPUs (AMD EPYC, Intel Xeon).", "r²SCAN single point, with a search for lower electronic states, in the DFT code, 5 runs (187 to 188 atoms): 1,980 to 3,728 s each on 16 vCPUs (AMD EPYC, Intel Xeon).", "PBEsol single point, with a search for lower electronic states, in the DFT code, in which at least one calculation stopped for want of memory: 125 s on 16 vCPUs (Intel Xeon 6975P-C).", "PBEsol single point, with a search for lower electronic states, in the DFT code (188 atoms): 1,125 s on 32 vCPUs (Intel Xeon).", "PBEsol single point, with a search for lower electronic states, in the DFT code, 2 runs (187 atoms): 44 to 80 s each on one H200.", "RPBE single point, with a search for lower electronic states, in the DFT code, in which at least one calculation stopped for want of memory: 72 s on 16 vCPUs (AMD EPYC 9R45).", "RPBE single point, with a search for lower electronic states, in the DFT code (188 atoms): 1,272 s on 32 vCPUs (Intel Xeon).", "RPBE single point, with a search for lower electronic states, in the DFT code, 2 runs (187 atoms): 51 to 85 s each on one H200.", "r²SCAN relaxation (187 atoms): 21 s on one H200.", "PBEsol single point, with a search for lower electronic states, in the DFT code, 3 runs (188 atoms): 56 to 68 s each on one H100.", "RPBE single point, with a search for lower electronic states, in the DFT code, 3 runs (188 atoms): 61 to 89 s each on one H100."]}